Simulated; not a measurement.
{"formula": "Pd6AuBi", "space_group": "P4/mmm", "property": "Bader charges", "method": {"name": "r²SCAN, with Bader's analysis of the density", "program": "our DFT code", "known_error": "In our tests on over 100 crystals, our DFT code's and VASP's mean charges of an element differed by 0.01 e in the median, and by about 0.3 e at most, in perchlorates, where our DFT code's match a calculation with all the electrons."}, "notes": ["A Bader charge is not an oxidation state: in a salt it's usually smaller, and in an alloy it also counts how the atoms share the space.", "Our own script averages the atoms' charges, and gives any maximum of the density on a bond between two like atoms of a non-metal or metalloid to those atoms.", "Electrons between the atoms, as in an electride, count as an atom's unless the density has a maximum there.", "The values leave out spin–orbit coupling."], "caution": "The crystal's structure or ground state is in some doubt; see the notes after the results.", "structure": {"cell": {"a": 5.644, "c": 4.101}, "sites": [["Pd", "2e", 0, 0.5, 0.5], ["Pd", "4j", 0.2468, 0.2468, 0], ["Au", "1b", 0, 0, 0.5], ["Bi", "1d", 0.5, 0.5, 0.5]], "relaxed_in": "r²SCAN", "starting_structure": "a calculated one from the Alexandria database"}, "values": {"mean_charges_e": {"Pd": -0.09, "Au": -0.18, "Bi": 0.75}, "mean_basin_volumes_Å3": {"Pd": 15.8, "Au": 17.8, "Bi": 18.0}}, "ground_state": {"method": "r²SCAN", "program": "our DFT code", "energy_above_hull_meV_per_atom": 10, "magnetic_order": "none"}, "notes_on_the_results": {"notes": ["The remaining notes are on the crystal's structure and ground state.", "The crystal lies 10 meV per atom above another structure of this formula, one from our own calculations in space group Fm-3m."]}, "run_times": {"this_property": ["Our DFT code, r²SCAN single point with Bader charges (8 atoms, 686 k-points): 28 s on 4 vCPUs (AMD EPYC)."]}}